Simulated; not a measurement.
{"material": "amorphous C₇₀H₃₀ at 2.425 g/cm³", "nominal_atomic_percent": {"C": 70.0, "H": 30.0}, "how_its_cells_were_made": "Learned potentials (NEPs) cooled 6 melts of about 127 atoms (starting temperature 4000 K) at 8.8 to 140 K/ps, at the stated density. Of several coolings of each, the amorphous one of lowest energy was annealed by the learned potential PET-MAD. The amorphous ones were 5 from NEP89. VASP, in r²SCAN+rVV10 without spin, then relaxed each glass's atoms at 0 K. Springs hindered gas molecules from forming while it was hot. The density is an input. So fast a quench leaves far more dangling bonds than a real film has, and the composition may really crystallise or unmix.", "remarks": ["Some of these results are doubtful; see the notes after them."], "cell": "Number 1 of 5. One cell's values scatter about the glass's.", "atoms_in_the_cell": {"C": 89, "H": 38}, "structure": {"method": "A learned potential's quench, last relaxed in r²SCAN+rVV10 by our DFT code.", "cubic_cell_side_angstrom": 9.119, "positions_angstrom": {"C": [[4.11, 2.73, 2.89], [4.02, 9.03, 3.51], [6.15, 8.12, 3.34], [3.66, 4.28, 6.5], [6.34, 7.28, 6.64], [8.46, 2.87, 6.18], [2.85, 0.39, 4.07], [6.47, 3.7, 0.09], [4.65, 5.3, 6.87], [0.21, 3.84, 1.1], [1.72, 3.97, 1.37], [2.92, 6.53, 2.49], [7.81, 5.99, 8.16], [6.98, 6.86, 3.35], [0.75, 3.16, 6.63], [5.71, 0.03, 8.5], [8.92, 7.01, 6.19], [7.62, 2.98, 8.62], [3.23, 3.04, 7.21], [6.37, 9.02, 0.8], [5.19, 6.32, 5.82], [8.97, 5.18, 8.21], [3.26, 4.24, 5.2], [4.43, 4.76, 1.74], [8.49, 5.73, 5.53], [4.38, 0.08, 2.22], [1.02, 6.23, 3.9], [1.52, 0.64, 7.48], [0.26, 8.89, 0.73], [0.19, 5.26, 4.58], [2.16, 4.26, 2.73], [4.8, 7.23, 0.98], [6.87, 4.85, 1.03], [8.98, 3.8, 8.75], [6.37, 1.51, 4.28], [1.25, 6.6, 6.72], [5.14, 3.33, 8.94], [2.07, 2.46, 6.11], [4.89, 8.17, 4.21], [1.97, 5.72, 3.0], [5.69, 6.81, 8.97], [4.08, 4.79, 4.19], [8.99, 8.83, 2.03], [1.05, 5.65, 7.78], [5.91, 2.49, 6.68], [0.87, 1.54, 8.32], [8.24, 3.16, 4.9], [8.81, 2.55, 1.54], [5.68, 7.71, 7.94], [2.65, 0.11, 5.41], [8.88, 0.86, 9.02], [8.34, 4.9, 1.63], [6.99, 1.11, 1.39], [6.05, 5.73, 3.26], [0.98, 8.48, 2.9], [7.94, 0.67, 2.54], [8.89, 1.83, 2.63], [5.85, 5.05, 2.1], [5.18, 5.56, 4.41], [0.9, 1.83, 3.54], [6.75, 5.86, 9.03], [2.32, 3.14, 8.36], [1.98, 1.01, 6.25], [7.79, 7.13, 7.2], [0.23, 3.91, 4.28], [7.97, 1.86, 0.53], [7.39, 2.41, 7.18], [2.35, 3.21, 4.89], [3.83, 6.15, 1.42], [4.13, 3.86, 0.61], [4.36, 7.51, 5.35], [1.76, 8.47, 8.02], [1.45, 3.26, 3.74], [4.5, 0.95, 8.19], [2.45, 7.52, 7.14], [2.72, 3.61, 0.47], [3.23, 8.06, 5.98], [5.62, 1.44, 5.62], [3.71, 4.15, 2.9], [8.04, 8.99, 4.98], [1.28, 8.11, 0.12], [0.88, 2.97, 8.05], [6.98, 2.9, 4.14], [4.78, 2.4, 7.77], [0.66, 7.55, 3.99], [8.94, 7.98, 5.06], [5.51, 8.37, 1.87], [1.78, 0.72, 3.14], [7.21, 0.31, 3.83]], "H": [[7.93, 8.04, 7.79], [3.06, 7.48, 2.94], [3.8, 0.57, 1.46], [0.55, 1.56, 4.54], [1.94, 5.13, 8.1], [6.39, 8.11, 5.96], [1.65, 7.96, 2.24], [4.3, 5.81, 7.76], [7.12, 3.15, 3.1], [5.1, 2.67, 2.47], [3.2, 5.99, 0.53], [6.21, 3.6, 4.47], [7.69, 5.15, 5.96], [4.56, 1.54, 5.41], [7.51, 6.79, 4.28], [5.59, 1.5, 3.55], [5.7, 0.46, 6.07], [4.1, 7.89, 0.46], [4.06, 2.3, 3.87], [3.07, 6.87, 7.74], [3.74, 0.95, 8.96], [5.8, 3.46, 6.21], [8.75, 5.89, 1.42], [6.24, 1.8, 1.77], [7.69, 6.92, 2.54], [8.34, 0.38, 8.18], [7.64, 0.19, 5.92], [7.18, 8.32, 0.61], [6.51, 0.45, 7.91], [8.23, 4.81, 2.7], [1.57, 7.16, 0.56], [7.6, 1.35, 7.26], [2.16, 0.93, 2.14], [1.69, 6.03, 5.9], [3.45, 2.19, 2.23], [4.03, 0.47, 7.34], [5.54, 4.82, 7.26], [0.94, 4.19, 6.41]]}}, "density": {"method": "It's an input.", "g_per_cm3": 2.43}, "pressure": {"method": "The static pressure at that density, in r²SCAN+rVV10 by our DFT code.", "known_error": "It was within 1.5 GPa of VASP's in 19 films. It depends on the quench, and isn't a prediction of a deposited film's stress.", "caution": "Some of these results are doubtful; see the notes after them.", "gpa": 14.5, "notes_on_the_results": {"caution": ["At this density the quenched network is strongly compressed, so the values below aren't those of a film that is free of stress."]}}, "thermal_conductivity": {"method": "Calculated by the harmonic theory of Allen and Feldman, in r²SCAN+rVV10 without spin, by our plane-wave PAW DFT code. That relaxed the cell's atoms again at its volume, to 0.003 eV/Å, and found its force constants by perturbation theory, at 500 eV and the k-point (¼, ¼, ¼). They were interpolated to 4×4×4 wavevectors. The long-ranged forces of the Born charges are left out in this cell, where the filled and empty levels at that k-point, which may be a defect's, lie within 0.5 eV, and the levels there are smeared by 0.05 eV. A mode's diffusivity sums its couplings to the others by the heat flux, and we gave that sum's delta function a Gaussian's standard deviation of 2.8 meV, which is four spacings of the lower half of the modes. The modes have Bose–Einstein statistics, and the structure is frozen at every temperature. Anharmonicity, the long free paths of sound waves, any electrons' heat and a film's interfaces are left out.", "known_error": "It failed its check, and can read far too low. For 17 films of silicon nitride, silicon and carbon at room temperature, it gave a median 0.7 of the measured value, and 0.4 to 1.0 for eight in ten. It told them apart no better than one constant does. Hydrogenated silicon came out at a third of the measured value, and a bulk diamond-like carbon at under a tenth. Three carbon films read 0.8 to 1.5 at room temperature, and 0.4 to 0.9 at 100 K.", "cautions": ["Some of these results are doubtful; see the notes after them."], "at_300_k_w_per_m_k": 1.59, "along_x_y_and_z_at_300_k_w_per_m_k": [1.53, 1.46, 1.79], "by_temperature_w_per_m_k": {"100 K": 0.408, "150 K": 0.742, "200 K": 1.06, "250 K": 1.35, "300 K": 1.59, "400 K": 1.96, "500 K": 2.21, "600 K": 2.38}, "notes_on_the_results": {"cautions": ["In this cell, halving or doubling the Gaussian changes the value at 100 K by 29%."]}}, "notes_on_the_results": {"remarks": ["1 of the 6 melts ended with crystallites or stacked layers, and is left out."]}, "run_times": ["r²SCAN+rVV10 relaxation, perturbation theory and Allen–Feldman sums in our DFT code (127 atoms): 265 s on 16 vCPUs (AMD EPYC)."]}